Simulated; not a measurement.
{"formula": "Sc4CBi2", "space_group": "I4/mmm", "property": "magnetic moments under pressure", "method": {"name": "r²SCAN, from cells of slightly less and more volume with the shape and atoms relaxed, at 0 K", "program": "dft", "known_error": "In our tests of r²SCAN on three strongly magnetic metals, the net moment's fall with pressure was within 12% of the measured one in two of them, but three times too small in YFe₂, and in 29 crystals whose d ln m/d ln V was 1 or more, another meta-GGA found no magnetic order in half, and typically differed by a factor of two in the rest."}, "notes": ["The values leave out spin–orbit coupling."], "caution": "The crystal's structure or ground state is in some doubt; see the notes after the results.", "values": {"log_moment_slope_with_log_volume": 0.19, "hydrostatic_bulk_modulus_GPa": 74.1}, "structure": {"cell": {"a": 4.503, "c": 15.111}, "sites": [["Sc", "4c", 0, 0.5, 0], ["Sc", "4e", 0, 0, 0.1494], ["C", "2a", 0, 0, 0], ["Bi", "4e", 0, 0, 0.3529]], "relaxed_in": "r²SCAN", "starting_structure": "a calculated one from the Open Quantum Materials Database"}, "ground_state": {"method": "r²SCAN", "program": "dft", "energy_above_hull_meV_per_atom": 0, "magnetic_order": "ferromagnetic", "kind_of_order_is_decided_in_this_method": false}, "notes_on_the_results": {"notes": ["With 2% less and more volume (steps of 0.02 in ln V), and the shape and atoms relaxed, in the same magnetic order, the pressure changes by +1.56 and −1.41 GPa, which is a bulk modulus of 74.1 GPa. Each 1% of volume changes a by 0.33% and c by 0.34%.", "The integral of the spin density's size, which is 0.20 μB per atom, changes by −0.11% when squeezed and by +0.66% when stretched, so d ln m/d ln V is 0.19. The net moment changes by +0.002 and +0.004 μB per formula unit.", "The remaining notes are on the crystal's structure and ground state.", "The magnetic order is undecided, since the lowest states are too close to rank with confidence. DFT often gives a metal weak moments that the real one lacks, so this one's may not be real."]}, "run_times": {"this_property": ["r²SCAN relaxation in a fixed cell, 5 runs (7 atoms, 576 k-points, spin-polarised): from 12 s to 22 s (both of those: 2 steps) on 16 vCPUs (AMD EPYC), summing to 93 s."]}}